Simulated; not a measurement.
{"material": "amorphous SiO₂/largely crystalline HfO₂ with an oxide layer of 75% Ag and 25% Mo", "family": "dipole layers between amorphous silica and largely crystalline hafnia", "design": {"dopant": "Mo", "codopant": "Ag", "share": 75}, "added_cations_1e14_per_cm2": {"Ag": 5.44, "Mo": 1.81}, "method": "Learned potentials made this structure. NEP89 quenched the two films, and PET-MAD relaxed them, and then, with every mass set to 25 u, melted the middle of the stack at 5000 K, held it at 3200 K for 4.5 ps, cooled it to 1400 K in 9 ps and then to 100 K, and relaxed it. r²SCAN at 500 eV (PAW, Γ point, dipole correction) then relaxed it for up to 12 steps, towards 0.12 eV/Å. Atoms tagged 0 stayed where the potentials put them, and those tagged 2 moved as one body. The undoped stacks' and crystalline oxides' values were calculated beforehand in the DFT code, with the same PAW files. A threshold shift is the vacuum step of a blank, which is the same stack with a layer of HfO₂, less this stack's.", "check_against_measurements": "This method missed its check: for six elements, differences between mean shifts were 0.32 V off, where 0.25 was allowed and predicting no change gives 0.44. That supports a large change's direction, and not its size. The other quantities are unchecked. No measured shift was compared for Ag. No measured shift was compared for Mo.", "limits": "There is no silicon channel, gate metal or fixed charge, and the layer was put at the interface by hand. The potentials have no explicit long-range electrostatics. PET-MAD's energies favour large dipoles more than r²SCAN's do, so it probably exaggerates differences between layers. The slab's free faces can set its gap. The melt's height is fixed by an assumed volume for each oxide, which the added thickness mostly repeats.", "note": "This is one small glass. Its step scatters from glass to glass by 0.6 to 1.2 V, depending on the layer, so only the mean of many is a prediction. A state's shares are as the DFT code divides it among the atoms, and another division would give other shares.", "zero_of_the_shifts": "The blank only adds HfO₂ to HfO₂, which should shift nothing, yet its vacuum step lies 0.26 ± 0.05 V from that of the stack with no layer, for an unknown cause. So the zero of these shifts is unsure by about that much, and those from the blank were mostly more negative than the measured ones.", "threshold_shift_of_all_cells_V": {"mean": -0.892, "standard_error": 0.084, "cells": 124, "mean_from_the_stack_with_no_layer": -0.617}, "r2SCAN": {"vacuum_step_hafnia_less_silica_eV": -0.225, "slab_gap_eV": 1.461, "highest_filled_state_shares": {"O": 0.36, "Si": 0.02, "Hf": 0.01, "Ag": 0.61, "Mo": 0.01}, "lowest_empty_state_shares": {"O": 0.36, "Si": 0.01, "Hf": 0.0, "Ag": 0.1, "Mo": 0.53}, "threshold_shift_V": -1.114, "largest_force_left_eV_per_angstrom": 0.853, "dopants": {"Ag": {"effective_coordination_number": 3.43, "oxygen_bond_angstrom": 2.329, "share_of_its_oxygens_on_Si": 0.16, "share_of_its_oxygens_on_Hf": 0.79}, "Mo": {"effective_coordination_number": 3.85, "oxygen_bond_angstrom": 1.781, "share_of_its_oxygens_on_Si": 0.25, "share_of_its_oxygens_on_Hf": 0.38}}, "Si_O_Si_bridges": 43, "oxygens_on_one_Si": 10, "O_O_bonds": 0}, "structure_from_the_learned_potentials": {"cell_angstrom": [10.5, 10.5, 30.0], "elements": "O Si O O O O Si O O O Si O O O Si O O Si O Si O Si O O O Si O Si Si O Si Si O O O O Si O O O O O Si O O O O O Si Si Si Si O O O O O O O O Si O O Si Si Si O O Si O Si O Hf O O O Hf Hf Hf O O O Hf Hf O O O Hf Hf O O Hf O O O O Hf O O Hf Hf Hf O O O O O O Hf O Hf O O O O O Hf O Hf Hf O Hf O Hf O O O O O O Hf O Hf O O O O O Hf Hf O O O O O O Ag Ag Mo O O O O Ag O Mo Ag O O Ag Ag", "tags": "10101111011001011011101010001011110111000010000100101010010000010110110022222221112212211212111112211222112221112121212121212121221122121211121111111111111111111", "positions_angstrom": [[4.889, 1.004, 14.08], [9.276, 6.598, 9.162], [7.9, 7.484, 16.398], [2.996, 5.014, 5.445], [6.334, 4.183, 12.665], [8.314, 10.285, 11.018], [9.867, 2.946, 14.55], [9.7, 10.371, 13.176], [1.563, 6.036, 7.176], [8.762, 6.263, 10.627], [8.566, 8.697, 17.23], [9.256, 2.443, 7.73], [2.486, 1.594, 9.17], [6.99, 10.0, 13.292], [8.118, 1.306, 7.619], [6.123, 9.566, 9.888], [4.188, 5.8, 12.556], [5.619, 5.34, 8.716], [4.518, 9.672, 12.033], [4.645, 9.216, 10.398], [8.661, 5.424, 13.02], [3.418, 9.474, 7.699], [1.607, 1.079, 13.052], [8.483, 7.932, 8.644], [1.184, 9.714, 14.87], [4.455, 5.193, 6.148], [5.246, 6.572, 5.786], [1.819, 4.564, 6.513], [5.568, 0.321, 12.859], [4.248, 5.209, 7.806], [0.515, 0.33, 13.978], [1.435, 2.546, 9.96], [9.782, 3.937, 15.764], [0.372, 3.35, 13.317], [0.328, 7.123, 9.109], [6.574, 6.704, 12.058], [8.417, 9.693, 12.518], [2.208, 3.202, 11.295], [0.644, 3.569, 9.017], [4.739, 2.2, 7.862], [10.146, 8.079, 6.735], [4.772, 8.794, 7.124], [8.212, 6.651, 12.078], [6.522, 4.073, 8.197], [7.016, 1.912, 6.585], [3.622, 9.763, 9.302], [6.17, 6.789, 8.244], [6.073, 1.12, 11.486], [5.922, 2.996, 7.106], [5.887, 7.631, 6.871], [6.982, 0.392, 10.324], [8.675, 8.676, 7.218], [9.427, 9.695, 16.31], [8.685, 10.321, 7.267], [0.314, 1.824, 10.929], [0.257, 4.085, 6.41], [2.465, 3.141, 7.034], [5.234, 2.548, 16.396], [2.119, 8.528, 7.552], [7.323, 1.287, 9.034], [10.026, 3.853, 7.863], [3.101, 0.407, 6.966], [5.366, 3.873, 5.846], [5.617, 5.379, 11.852], [0.922, 7.451, 7.615], [7.599, 4.343, 13.702], [7.254, 5.021, 15.1], [9.201, 5.213, 8.264], [1.134, 2.407, 12.252], [5.411, 5.109, 10.29], [3.167, 1.871, 7.714], [7.318, 8.254, 6.381], [9.755, 2.467, 23.025], [8.4, 9.471, 24.486], [3.15, 5.967, 24.495], [8.4, 5.966, 24.487], [9.768, 5.966, 23.018], [7.099, 4.214, 24.124], [9.768, 9.468, 23.017], [4.03, 5.989, 20.856], [4.524, 8.271, 18.704], [4.621, 3.994, 18.834], [1.853, 7.716, 24.125], [7.105, 7.717, 24.117], [4.426, 0.854, 18.332], [8.342, 0.731, 22.535], [5.95, 2.469, 24.553], [0.886, 6.79, 18.008], [3.872, 0.763, 20.292], [3.092, 4.209, 22.544], [8.725, 8.094, 12.575], [1.845, 0.719, 24.132], [7.584, 1.819, 17.534], [4.593, 9.372, 20.921], [2.229, 1.938, 20.033], [9.774, 9.658, 20.881], [6.157, 9.07, 19.509], [0.698, 2.467, 24.555], [5.621, 4.215, 22.74], [3.252, 4.109, 20.311], [9.89, 4.19, 19.995], [4.516, 5.967, 23.023], [0.372, 4.214, 22.742], [5.96, 5.972, 24.545], [8.358, 2.896, 13.859], [5.197, 9.965, 16.2], [3.104, 7.719, 22.541], [5.62, 0.721, 22.741], [4.504, 2.468, 23.032], [1.324, 4.399, 19.935], [0.746, 0.635, 20.365], [9.539, 7.983, 18.353], [5.961, 9.466, 24.547], [6.579, 0.491, 20.036], [5.631, 7.719, 22.729], [7.118, 5.133, 17.681], [7.098, 0.72, 24.124], [9.86, 2.213, 20.719], [4.515, 9.469, 23.025], [6.354, 3.409, 18.04], [3.141, 2.47, 24.513], [9.343, 7.78, 20.365], [8.342, 4.208, 22.536], [3.032, 7.75, 20.138], [0.708, 5.971, 24.549], [10.33, 0.649, 18.561], [3.149, 9.47, 24.497], [2.767, 6.42, 18.462], [0.372, 0.721, 22.742], [3.091, 0.731, 22.546], [0.776, 10.333, 16.831], [4.308, 8.022, 14.205], [1.847, 4.214, 24.131], [8.392, 2.469, 24.504], [9.476, 5.861, 20.953], [0.382, 7.718, 22.732], [1.535, 8.689, 17.43], [8.355, 7.719, 22.531], [8.235, 1.244, 19.285], [8.784, 5.528, 16.501], [7.332, 7.609, 20.045], [0.708, 9.464, 24.548], [0.961, 7.447, 19.979], [0.021, 6.555, 16.181], [7.806, 3.253, 19.571], [2.046, 7.686, 12.647], [0.636, 7.463, 14.374], [3.588, 8.199, 16.509], [4.373, 0.974, 16.496], [4.486, 2.544, 20.978], [7.556, 9.623, 18.102], [2.264, 9.828, 20.127], [9.851, 5.211, 18.277], [5.128, 6.219, 17.931], [4.257, 7.676, 10.718], [3.742, 7.608, 12.593], [6.696, 5.37, 20.629], [10.407, 1.464, 15.055], [2.574, 0.956, 16.385], [6.049, 7.335, 15.307], [7.471, 0.704, 15.556]]}, "structure_after_r2SCAN": {"cell_angstrom": [10.5, 10.5, 30.0], "elements": "O Si O O O O Si O O O Si O O O Si O O Si O Si O Si O O O Si O Si Si O Si Si O O O O Si O O O O O Si O O O O O Si Si Si Si O O O O O O O O Si O O Si Si Si O O Si O Si O Hf O O O Hf Hf Hf O O O Hf Hf O O O Hf Hf O O Hf O O O O Hf O O Hf Hf Hf O O O O O O Hf O Hf O O O O O Hf O Hf Hf O Hf O Hf O O O O O O Hf O Hf O O O O O Hf Hf O O O O O O Ag Ag Mo O O O O Ag O Mo Ag O O Ag Ag", "tags": "10101111011001011011101010001011110111000010000100101010010000010110110022222221112212211212111112211222112221112121212121212121221122121211121111111111111111111", "positions_angstrom": [[5.331, 1.008, 14.042], [9.276, 6.598, 9.162], [7.557, 7.347, 16.864], [2.996, 5.014, 5.445], [6.215, 4.253, 12.716], [8.441, 10.163, 10.908], [9.679, 2.944, 14.597], [9.682, 10.288, 13.207], [1.563, 6.036, 7.176], [8.728, 6.174, 10.581], [8.211, 8.61, 17.625], [9.256, 2.443, 7.73], [2.486, 1.594, 9.17], [7.028, 9.688, 13.053], [8.118, 1.306, 7.619], [6.138, 9.535, 9.877], [4.152, 5.903, 12.554], [5.619, 5.34, 8.716], [4.535, 9.757, 12.022], [4.649, 9.241, 10.412], [8.608, 5.358, 12.994], [3.418, 9.474, 7.699], [1.481, 1.056, 13.206], [8.483, 7.932, 8.644], [0.97, 9.791, 15.19], [4.455, 5.193, 6.148], [5.246, 6.572, 5.786], [1.819, 4.564, 6.513], [5.78, 0.239, 12.784], [4.248, 5.209, 7.806], [0.37, 0.328, 14.149], [1.405, 2.515, 9.987], [9.634, 3.961, 15.813], [0.184, 3.262, 13.33], [0.328, 7.123, 9.109], [6.593, 6.733, 12.02], [8.513, 9.548, 12.416], [2.112, 3.138, 11.37], [0.644, 3.569, 9.017], [4.739, 2.2, 7.862], [10.146, 8.079, 6.735], [4.772, 8.794, 7.124], [8.225, 6.588, 12.042], [6.522, 4.073, 8.197], [7.016, 1.912, 6.585], [3.622, 9.763, 9.302], [6.17, 6.789, 8.244], [6.261, 1.086, 11.454], [5.922, 2.996, 7.106], [5.887, 7.631, 6.871], [7.086, 0.314, 10.291], [8.675, 8.676, 7.218], [8.985, 9.612, 16.628], [8.685, 10.321, 7.267], [0.285, 1.735, 10.921], [0.257, 4.085, 6.41], [2.465, 3.141, 7.034], [4.592, 2.511, 16.872], [2.119, 8.528, 7.552], [7.323, 1.287, 9.034], [10.026, 3.853, 7.863], [3.101, 0.407, 6.966], [5.366, 3.873, 5.846], [5.572, 5.456, 11.859], [0.922, 7.451, 7.615], [7.485, 4.4, 13.745], [7.18, 5.16, 15.113], [9.201, 5.213, 8.264], [1.014, 2.328, 12.3], [5.389, 5.149, 10.291], [3.167, 1.871, 7.714], [7.318, 8.254, 6.381], [9.486, 2.331, 23.472], [8.131, 9.335, 24.932], [2.88, 5.831, 24.942], [8.13, 5.83, 24.934], [9.498, 5.83, 23.465], [6.829, 4.078, 24.571], [9.498, 9.332, 23.463], [3.636, 5.877, 21.247], [4.32, 8.114, 19.148], [4.312, 3.926, 19.289], [1.584, 7.581, 24.572], [6.835, 7.582, 24.563], [4.056, 0.642, 18.94], [8.072, 0.595, 22.982], [5.681, 2.333, 25.0], [0.558, 6.808, 18.29], [3.468, 0.607, 20.902], [2.822, 4.073, 22.991], [8.906, 7.976, 12.473], [1.576, 0.583, 24.579], [7.068, 1.662, 17.848], [4.287, 9.218, 21.363], [1.876, 1.812, 20.556], [9.496, 9.499, 21.319], [5.904, 8.933, 20.004], [0.428, 2.331, 25.001], [5.351, 4.079, 23.187], [2.951, 3.968, 20.769], [9.64, 4.091, 20.281], [4.246, 5.831, 23.469], [0.102, 4.079, 23.189], [5.69, 5.836, 24.992], [8.174, 2.931, 13.934], [4.145, 10.171, 16.316], [2.834, 7.583, 22.988], [5.35, 0.585, 23.187], [4.234, 2.332, 23.478], [1.065, 4.282, 20.209], [0.356, 0.521, 20.755], [9.231, 7.953, 18.742], [5.691, 9.33, 24.993], [6.364, 0.355, 20.498], [5.361, 7.583, 23.175], [6.764, 4.903, 17.714], [6.829, 0.584, 24.57], [9.571, 2.143, 21.125], [4.245, 9.333, 23.471], [5.998, 3.32, 18.409], [2.872, 2.334, 24.96], [9.115, 7.634, 20.768], [8.073, 4.072, 22.983], [2.755, 7.639, 20.51], [0.439, 5.835, 24.996], [9.914, 0.55, 18.941], [2.88, 9.334, 24.943], [2.472, 6.498, 18.65], [0.102, 0.586, 23.188], [2.821, 0.595, 22.992], [0.278, 10.313, 17.115], [4.459, 8.099, 14.188], [1.577, 4.078, 24.578], [8.122, 2.333, 24.951], [9.262, 5.696, 21.352], [0.113, 7.582, 23.179], [1.13, 8.751, 17.771], [8.086, 7.583, 22.978], [7.873, 1.126, 19.555], [8.535, 5.435, 16.698], [7.1, 7.466, 20.44], [0.438, 9.328, 24.994], [0.679, 7.301, 20.306], [-0.296, 6.598, 16.441], [7.53, 3.168, 19.832], [2.053, 7.819, 12.913], [0.711, 7.431, 14.727], [3.306, 8.129, 16.953], [3.638, 1.06, 17.241], [4.19, 2.406, 21.424], [7.185, 9.515, 18.498], [1.903, 9.688, 20.636], [9.526, 5.147, 18.554], [4.796, 6.075, 18.119], [4.202, 7.731, 10.761], [3.741, 7.718, 12.657], [6.611, 5.184, 21.18], [10.144, 1.457, 15.132], [1.86, 1.248, 17.124], [5.889, 7.512, 15.589], [6.678, 1.002, 15.746]]}, "run_times": ["melt and quench of 2 cells with the learned potential PET-MAD, 64 runs (161 atoms): 1,907 to 6,423 s each on 4 vCPUs (AMD EPYC, Intel Xeon).", "r²SCAN relaxation, 124 runs (161 atoms): 119 to 1,151 s each on 16 vCPUs (AMD EPYC, Intel Xeon).", "HSE06 single point, 4 runs (161 atoms): 482 to 932 s each on 16 vCPUs (AMD EPYC, Intel Xeon)."]}